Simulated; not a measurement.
{"formula": "Na3LaBi2S6", "space_group": "C2/m", "property": "relaxed structure and formation energy", "method": {"name": "r²SCAN", "program": "dft", "known_error": "On compounds other than oxides and halides in our tests, it missed measured formation enthalpies by 0.06 eV per atom and volumes by 1.6% on average. Its competing phases and elements may have used any of our builds. Put on one zero, their energies agreed within 0.13 meV per atom in nine of ten, but about one magnetic run in fifty ended in another state."}, "notes": ["A learned potential took the relaxation's first steps, and DFT finished it. No distortion of lower symmetry was looked for, except any that an order of spins or orbitals brings, so the crystal may be unstable against one.", "The values with spin–orbit coupling rest on a further run, with no atom moved. All the others leave it out. In our tests on four compounds of Pb, formation energies lay 0.12 eV per atom below measured enthalpies on average without the coupling, and 0.03 below with it.", "The hull is built from a list of measured and predicted phases of these elements, in the same method. Most of those were relaxed by a learned potential and then loosely by DFT, which in a few left the potential's cell as it was.", "Without spin–orbit coupling, which lowers free atoms of Tl, Pb, Bi and Po, the cohesive energy is too high.", "A label such as Na1 counts that element's sites, in the structure's order.", "The formation energy is relative to bcc Na, double hcp La, rhombohedral Bi and orthorhombic S₈.", "Our list of phases has no other structure of this formula, so none was compared.", "Without spin–orbit coupling, the gap in r²SCAN of a compound of Pb, Bi or Po can be far wider than the real one, as it is in PbTe and Bi₂Te₃.", "With spin–orbit coupling a gap in r²SCAN is usually too narrow, so it needn't be nearer the real one than the gap without."], "structure": {"cell": {"a": 7.108, "b": 12.315, "c": 7.106, "beta": 109.43}, "sites": [["Na", "2a", 0, 0, 0], ["Na", "4g", 0, 0.33, 0], ["La", "2d", 0, 0.5, 0.5], ["Bi", "4h", 0, 0.1665, 0.5], ["S", "4i", 0.2405, 0, 0.7395], ["S", "8j", 0.2485, 0.3303, 0.7376]], "relaxed_in": "r²SCAN", "before_relaxation": {"source": "a calculated one from the Alexandria database", "space_group": "C2/m", "cell": {"a": 7.139, "b": 12.365, "c": 7.166, "beta": 109.33}, "sites": [["Na", "2a", 0, 0, 0], ["Na", "4g", 0, 0.3292, 0], ["La", "2d", 0, 0.5, 0.5], ["Bi", "4h", 0, 0.1663, 0.5], ["S", "4i", 0.241, 0, 0.7376], ["S", "8j", 0.2472, 0.331, 0.7356]]}}, "values": {"formation_energy_eV_per_atom": -1.3, "energy_above_hull_meV_per_atom": 0, "cohesive_energy_eV_per_atom": 3.75, "band_gap_eV": 2.63, "gap_is_direct": false, "least_direct_gap_eV": 2.75, "density_g_per_cm3": 4.63, "volume_Å3_per_atom": 24.44, "magnetic_order": "none", "formation_energy_with_spin_orbit_eV_per_atom": -1.238, "band_gap_with_spin_orbit_eV": 1.96, "least_direct_gap_with_spin_orbit_eV": 2.09, "dimensions_of_bonding": 3, "is_polar": false, "nearest_neighbours_Å": {"Bi–S": 2.84, "La–S": 2.89, "Na–S": 2.89}, "neighbours": {"Na1": "6 S (2 at 2.91 and 4 at 2.97 Å) [NaS₆ octahedron]", "Na2": "6 S (2 at 2.89, 2 at 2.96 and 2 at 2.99 Å) [NaS₆ octahedron, angles 88 to 94°]", "La": "6 S (4 at 2.89 and 2 at 2.90 Å) [LaS₆ octahedron]", "Bi": "6 S at 2.84 Å [BiS₆ octahedron]", "S1": "2 Bi at 2.84 Å, 1 La at 2.90 Å and 3 Na (1 at 2.91 and 2 at 2.99 Å)", "S2": "2 Bi at 2.84 Å, 1 La at 2.89 Å and 3 Na (1 at 2.89, 1 at 2.96 and 1 at 2.97 Å)"}, "lowest_mixture_of_other_formulas": [{"formula": "NaBiS2", "space_group": "R-3m", "share_of_atoms": 0.667, "formation_energy_eV_per_atom": -0.878, "structure_is_from": "the Materials Project"}, {"formula": "NaLaS2", "space_group": "R-3m", "share_of_atoms": 0.333, "formation_energy_eV_per_atom": -2.131, "structure_is_from": "the Materials Project"}], "energy_above_that_mixture_meV_per_atom": -4}, "notes_on_the_results": {"notes": ["Through its 6 S, each Na shares edges with 6 Na, 2 La and 4 Bi, and corners with 2 La and 4 Bi. Through its 6 S, La shares edges with 6 Na and 6 Bi, and corners with 6 Na. Through its 6 S, Bi shares edges with 6 Na, 3 La and 3 Bi, and corners with 6 Na.", "No moments survive from a start with parallel spins.", "The band gap is indirect, from the zone-boundary point k = (0, 1, 0) to a point near k = (0.01, 0, 0.23). The least direct gap lies at a point near k = (0.06, 0, 0.19). Here k is in the reciprocal axes of the conventional cell."]}, "run_times": {"relaxation_and_ground_state": ["The learned potential PET-MAD, first guess at the structure, which DFT may not use (12 atoms): 15 s on 4 vCPUs (AMD EPYC).", "r²SCAN single point, 3 runs (12 atoms): from 8 s (3×3×3 k-mesh) to 15 s (36 k-points, spin-polarised) on 4 vCPUs, summing to 35 s.", "r²SCAN relaxation (12 atoms, 36 k-points, 4 steps): 16 s on 4 vCPUs (AMD EPYC).", "r²SCAN single point with band energies (12 atoms, 36 k-points, bands at 66 k-points): 7 s on 16 vCPUs (AMD EPYC).", "r²SCAN single point with band energies (12 atoms, 36 k-points, bands at 28 k-points): 14 s on 4 vCPUs (AMD EPYC).", "r²SCAN+SOC single point with band energies, 2 runs (12 atoms, 3×3×3 k-mesh): 8 s (with a search for the band edges over many further k-points) and 9 s (bands at 11 k-points) on 16 vCPUs (AMD EPYC).", "Together these used 12 vCPU-minutes."]}}